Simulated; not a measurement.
{"material": "amorphous Si₀.₈Mg₀.₂O₁.₈ on SiGe", "family": "amorphous insulators on silicon, germanium and other cubic channels", "design": {"channel": "SiGe", "host": "Si", "guest": "Mg", "share": 0.2, "nitrogen": 0}, "what": "band alignment of amorphous Si₀.₈Mg₀.₂O₁.₈ and SiGe(001), as the mean of 10 stacks", "method": "A stack is periodic, with two abrupt interfaces on SiGe(001), and has no native oxide, interlayer, hydrogen or fixed charge. The insulator has just enough extra anions to take the electrons of the faces' cut bonds. The channel is an unstrained, ordered cell of eight atoms, and not a random alloy. The insulator was melted and quenched between the faces by the learned potential PET-MAD, with every mass set to 25 u, under restraints that keep the channel whole, its back bonds free of anions, the anions apart and the film unpolarised. Then r²SCAN relaxed it for up to about eight steps at one k-point, with the channel's inner planes held, and lined up the two sides by the potentials at their atoms. The insulator's edges are medians over 6 cells of the glass alone, which PET-MAD quenched and r²SCAN relaxed. They are from PBE0 with 1/ε∞ of exact exchange, in one snapshot of PET-MAD's zero-point and 300 K vibrations. The channel's edges are HSE06's at r²SCAN's lattice, with the valence edge raised as spin–orbit coupling raises r²SCAN's. The code is our DFT code, but for the channel's lattice and spin–orbit shift and the glass's ε∞, which are VASP's. The optical permittivity is from r²SCAN in VASP.", "check_against_measurements": {"summary": "This method failed its check, against internal photoemission from one group on 12 channels and photoemission from seven groups on silicon. Between channels, a change in the insulator's conduction edge over the channel's valence edge was 0.68 eV off (root mean square), where 0.5 was allowed and predicting no change gives 0.70. A change of insulator was 0.69 eV off for electrons, against 0.64, and 0.87 for holes, against 0.92. Without silica, both were about twice as far off as predicting no change. Against internal photoemission, the conduction edges of insulators other than silica lay 0.5 eV too low on silicon, on average, and 0.5 eV too high on germanium. Barriers for holes were 0.7 eV too high on average, and Al₂O₃'s and HfO₂'s on silicon 0.9 to 2.3 eV too high. Nine of the alloy channels weren't compared, SiGe among them. The channel's gap, which the barrier for electrons subtracts, is unchecked, as are the density, the permittivity and the bonds.", "properties": {}}, "caveats": ["The potential feels no long-range field, and it sets where the ions near the interface end up, and so the interface's dipole. Melting eight pairs again in r²SCAN moved their mean barriers by up to 0.7 eV, and the standard errors leave that out.", "A stack has a gap if r²SCAN gives it over 0.3 eV at its one k-point. The others are averaged in, and the mean is unsound if they are the majority.", "By our own rule, a cell is partly crystallised if its cations' strongest Bragg peak is over half a perfect crystal's. Glassy ones have 0.15 to 0.4 of it, and some lie between.", "The hybrid's gaps of these glasses can miss those of real films by about 2 eV either way. Silica's is 9.9 eV against a measured 8.9 (Afanas'ev and Stesmans, 2000)."], "percent_of_stacks_with_a_gap": 90.0, "channel_gap_ev": 0.881, "values": {"electron_barrier_ev": 2.839, "hole_barrier_ev": 4.987, "insulator_gap_ev": 8.707, "density_g_cm3": 2.245, "optical_permittivity": 2.16}, "standard_errors_of_sampling": {"electron_barrier_ev": 0.236, "hole_barrier_ev": 0.231, "insulator_gap_ev": 0.058, "density_g_cm3": 0.041, "optical_permittivity": 0.025}, "standard_deviation_between_stacks_ev": 0.684, "with_the_glass_edges_from": {"r2scan": {"electron_barrier_ev": 1.731, "hole_barrier_ev": 2.377}, "hse06": {"electron_barrier_ev": 1.973, "hole_barrier_ev": 3.24}, "dielectric_dependent_pbe0_at_rest": {"electron_barrier_ev": 2.973, "hole_barrier_ev": 5.102}}, "partly_crystallised_but_counted_with_the_rest": {"stacks": "0 of 10", "cells_of_the_glass": "0 of 6"}, "definitions": "The barrier for holes is the channel's valence edge less the insulator's, and that for electrons is the insulator's conduction edge less the channel's. By our own rule, the glass's valence edge passes over one filled level for every 20 anions, which in oxides usually puts it 0.2 to 0.7 eV under the highest, and with nitrogen can put it further. Its conduction edge passes over up to as many empty levels that are spread over fewer than ten atoms.", "run_times": ["r²SCAN and HSE06 on the channel's crystal in our DFT code (8 atoms): 40 s on 16 vCPUs (AMD EPYC).", "melt, quench and vibrations of the glass with PET-MAD, 6 runs (112 atoms): 4,597 to 8,632 s each on 4 vCPUs (AMD EPYC).", "r²SCAN relaxation of the glass in our DFT code, 6 runs (112 atoms): 106 to 1,488 s each on 16 vCPUs (AMD EPYC, Intel Xeon).", "levels of the glass in our DFT code, once with HSE06 and twice with dielectric-dependent PBE0, 6 runs (112 atoms): 199 to 477 s each on 16 vCPUs (AMD EPYC, Intel Xeon).", "melt and quench of the insulator on the channel with PET-MAD, 10 runs (244 atoms): 1,240 to 1,732 s each on 16 vCPUs (AMD EPYC).", "r²SCAN relaxation of the stack in our DFT code, 10 runs (244 atoms): 248 to 652 s each on 16 vCPUs (AMD EPYC, Intel Xeon)."]}